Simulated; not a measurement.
{"material": "amorphous Ge₂₆Sb₁₇Se₅₇", "family": "selector and phase-change alloys", "design": {"base": "Se", "second": "Ge", "second_percent": 26, "third": "Sb", "third_percent": 17, "fourth": null, "fourth_percent": 0}, "nominal_atomic_percent": {"Ge": 26.0, "Sb": 17.0, "Se": 57.0}, "method": "One cell of this glass, which learned potentials quenched from the melt and DFT then relaxed. One cell's values scatter about the glass's. The melts were cooled under a load, which was chosen to bring six trial glasses near their measured densities. So fast a quench leaves more disorder than a real glass has, and the composition may really crystallise or unmix. VASP then calculated the cells in r²SCAN+rVV10 at one k-point, without spin. A cell counts as relaxed if no force is over 0.15 eV/Å. A learned potential proposes how the ions follow a strain or a field, and directions in which it slides are pinned. That can leave one cell's modulus a fifth too high. The moduli are Voigt's averages, an upper bound. Neighbours are counted within 0.4 Å of the sum of their covalent radii but not across four-membered rings, and their means are over the atoms. The mean bond length averages each kind of bond's median. The formation energy is from the elements' crystals and molecules, whose runs had their own cutoff and k-meshes, with no correction. The electrons' responses are plain r²SCAN's. The spectrum is of independent electrons on a finer mesh, with the empty bands raised by HSE06's shift. Tauc's line is fitted where α is 100,000 to 400,000 per cm. The index is at 1550 nm, from that spectrum alone. The index leaves out the defects' absorption, below the Tauc gap or under 0.25 eV in r²SCAN. A nearly gapless cell's index can be a fifth from the others'.", "check_against_measurements": {"summary": "Against measurements on chalcogenide films and glasses, this method's mean error, and its root-mean-square error in a change, were: density 3% low and 4% (32 cases, and 1 with no value); Young's modulus 14% low and 20% (32 cases); index 7% high and 11% (18 cases); dielectric constant κ 4% high and 24% (8 cases, and 2 with no value); Tauc gap 22% low and 29% (27 cases). Over amorphous materials of all sorts, they were 1% high and 2% for 50 bond lengths, and 1% high and 13% for 53 coordination numbers. Between like materials the Tauc gap did no better than predicting no change. There were too few cases to judge dielectric constant κ. No formation energy or thermal conductivity was compared.", "properties": {"density": {"bar": "met", "least_change_taken_as_resolved": "10%"}, "Young's modulus": {"bar": "missed, with an error in a change of 20%, against a bar of 13% and 44% for predicting no change", "least_change_taken_as_resolved": "22%"}, "refractive index": {"bar": "missed, with an error in a change of 11%, against a bar of 3.5% and 22% for predicting no change", "least_change_taken_as_resolved": "13%"}, "mean bond length": {"bar": "missed, with an error in a change of 2.7% among films, against a bar of 2% and 22% for predicting no change", "least_change_taken_as_resolved": "4%"}, "mean coordination number": {"bar": "missed, with an error in a change of 13% (15% among films), against a bar of 10% and 69% for predicting no change", "least_change_taken_as_resolved": "17%"}}, "failed": {"Tauc gap, between like materials": "an error in a change of 29%, against a bar of 9% and 24% for predicting no change"}}, "atoms_in_the_cell": {"Ge": 25, "Sb": 16, "Se": 55}, "density_g_per_cm3": 4.77, "youngs_modulus_gpa": 19.714, "mean_coordination": 2.688, "mean_bond_length_angstrom": 2.5, "formation_energy_ev_per_atom": -0.176, "bulk_modulus_gpa": 15.131, "shear_modulus_gpa": 7.683, "failures": [], "structure_from_the_learned_potential": {"cubic_cell_side_angstrom": 14.046, "positions_angstrom": {"Ge": [[2.82, 8.908, 3.139], [7.612, 10.843, 0.292], [2.364, 9.851, 12.76], [10.012, 8.94, 9.749], [0.429, 6.678, 12.344], [12.646, 12.984, 6.367], [6.428, 13.068, 7.299], [4.873, 11.959, 1.318], [9.859, 1.512, 1.975], [3.85, 1.116, 11.562], [1.218, 10.541, 5.656], [13.23, 11.691, 3.053], [0.435, 4.163, 2.389], [11.849, 0.587, 9.44], [3.284, 7.556, 10.221], [4.465, 6.103, 5.71], [5.857, 3.383, 11.739], [9.086, 0.724, 13.11], [6.079, 3.083, 3.893], [10.036, 11.495, 0.632], [11.708, 6.173, 10.655], [0.884, 13.546, 11.037], [4.015, 0.59, 9.038], [9.441, 12.367, 7.191], [5.562, 5.22, 0.55]], "Sb": [[5.733, 7.739, 1.485], [13.003, 10.934, 13.787], [0.336, 7.722, 8.466], [10.977, 11.983, 9.486], [2.39, 2.749, 5.024], [5.83, 9.578, 11.219], [9.97, 5.918, 7.45], [4.445, 9.264, 6.724], [11.183, 7.977, 1.319], [11.704, 3.568, 4.502], [8.192, 6.813, 2.838], [8.319, 0.574, 10.458], [6.142, 0.31, 3.889], [3.41, 3.567, 0.301], [13.27, 0.806, 0.69], [5.16, 4.519, 7.688]], "Se": [[13.018, 8.223, 10.686], [6.894, 5.251, 12.584], [4.661, 13.998, 6.015], [7.167, 8.559, 13.43], [7.12, 3.912, 1.899], [5.891, 12.177, 13.22], [13.79, 11.447, 11.33], [0.496, 12.929, 4.906], [2.202, 9.474, 9.341], [12.336, 5.245, 8.544], [2.865, 3.296, 7.469], [1.979, 13.195, 9.017], [1.779, 5.828, 9.558], [6.618, 10.912, 2.513], [6.729, 2.59, 9.709], [6.106, 7.761, 5.306], [5.529, 7.537, 9.441], [13.007, 11.322, 8.011], [0.458, 8.774, 14.042], [2.56, 7.504, 6.088], [5.639, 1.532, 13.189], [12.475, 5.164, 12.598], [0.701, 12.736, 1.302], [5.59, 12.715, 9.452], [1.688, 5.523, 0.877], [12.597, 1.147, 7.199], [9.84, 8.451, 7.298], [8.073, 10.415, 10.404], [2.286, 14.035, 12.924], [11.813, 0.427, 2.764], [13.485, 1.352, 11.019], [8.304, 0.484, 7.218], [3.571, 10.795, 4.648], [9.272, 2.585, 3.983], [11.021, 6.002, 5.044], [10.72, 9.441, 13.195], [8.172, 0.02, 1.238], [4.168, 14.042, 2.242], [9.478, 9.153, 2.877], [10.263, 2.631, 13.969], [10.263, 2.247, 10.071], [12.189, 4.481, 2.074], [3.002, 10.517, 1.143], [9.422, 6.66, 10.631], [10.713, 12.316, 5.175], [4.052, 4.473, 3.775], [3.404, 3.676, 11.621], [9.514, 6.118, 0.725], [7.016, 3.736, 6.038], [7.472, 11.113, 6.471], [0.361, 9.432, 3.59], [10.771, 13.053, 12.841], [3.531, 7.605, 12.579], [1.119, 1.914, 2.214], [0.729, 4.727, 4.73]]}}, "structure_relaxed_by_dft": {"cubic_cell_side_angstrom": 14.132, "positions_angstrom": {"Ge": [[2.697, 8.818, 3.459], [7.611, 10.703, 0.289], [2.345, 10.025, 12.947], [10.015, 9.026, 9.92], [0.397, 6.867, 12.363], [12.682, 13.116, 6.438], [6.395, 13.356, 7.39], [4.939, 11.922, 1.3], [10.105, 1.508, 1.914], [3.731, 1.165, 11.583], [1.242, 10.662, 5.829], [13.325, 11.706, 3.105], [0.585, 4.166, 2.546], [11.817, 0.593, 9.578], [3.169, 7.603, 10.222], [5.026, 6.626, 4.616], [5.762, 3.458, 11.79], [9.069, 0.763, 13.151], [6.167, 2.793, 3.787], [9.969, 11.518, 0.591], [11.712, 6.211, 10.767], [0.788, 13.578, 11.122], [3.847, 0.705, 9.068], [9.459, 12.578, 7.313], [5.501, 5.155, 0.676]], "Sb": [[5.606, 7.58, 1.841], [12.958, 11.04, 13.831], [0.176, 7.743, 8.476], [10.997, 12.04, 9.617], [2.428, 2.782, 5.475], [5.771, 9.509, 11.407], [10.063, 5.991, 7.498], [4.681, 9.431, 6.752], [11.214, 7.903, 1.288], [11.899, 3.607, 4.551], [8.232, 6.68, 2.957], [8.189, 0.809, 10.449], [6.328, 0.091, 3.859], [3.387, 3.49, 0.375], [13.604, 0.775, 0.88], [5.603, 5.249, 6.865]], "Se": [[12.975, 8.311, 10.712], [6.765, 5.306, 12.754], [4.716, 0.082, 5.958], [7.088, 8.488, 13.561], [7.14, 3.739, 1.791], [6.0, 12.178, 13.313], [13.809, 11.46, 11.379], [0.435, 13.016, 4.963], [2.103, 9.476, 9.223], [12.362, 5.193, 8.697], [3.585, 3.753, 7.528], [1.867, 13.33, 9.071], [1.611, 5.884, 9.603], [6.664, 10.874, 2.526], [6.706, 2.894, 9.714], [6.645, 8.317, 5.503], [5.452, 7.551, 9.561], [12.966, 11.396, 8.034], [0.375, 8.923, 0.029], [3.058, 7.51, 5.973], [5.583, 1.514, 13.143], [12.541, 5.332, 12.763], [0.807, 12.684, 1.4], [5.51, 12.996, 9.526], [1.737, 5.488, 0.923], [12.643, 1.166, 7.365], [10.291, 8.515, 7.449], [7.947, 10.348, 10.333], [2.261, 14.041, 12.96], [11.974, 0.356, 2.832], [13.412, 1.252, 11.237], [8.347, 0.639, 7.377], [3.549, 10.889, 4.696], [9.509, 2.876, 3.716], [11.183, 6.033, 5.121], [10.757, 9.477, 13.267], [8.306, 0.079, 1.283], [4.303, 14.019, 2.258], [9.525, 9.021, 2.909], [10.609, 2.463, 13.953], [10.281, 2.335, 10.172], [12.43, 4.452, 2.14], [3.154, 10.369, 1.174], [9.425, 6.7, 10.712], [10.684, 12.577, 5.267], [3.996, 3.746, 3.616], [3.299, 3.724, 11.754], [9.519, 6.032, 0.792], [7.191, 3.54, 5.832], [7.478, 11.424, 6.543], [0.253, 9.447, 3.842], [10.37, 12.897, 12.66], [3.399, 7.716, 12.598], [1.241, 1.876, 2.471], [0.94, 4.887, 4.807]]}}, "run_times": ["melt and quench on a learned NEP in LAMMPS, and an anneal on PET-MAD-S 1.6, 6 runs (96 to 104 atoms): 801 to 1,024 s each on 4 vCPUs (AMD EPYC, Intel Xeon).", "r²SCAN+rVV10 relaxation in VASP, 6 runs (96 to 104 atoms): 418 to 2,261 s each on 16 vCPUs (AMD EPYC, Intel Xeon).", "r²SCAN response to a field in VASP, 4 runs (96 to 104 atoms): 1,197 to 3,010 s each on 16 vCPUs (AMD EPYC, Intel Xeon).", "r²SCAN+rVV10 force constants in VASP, 4 runs (96 to 104 atoms): 426 to 805 s each on 16 vCPUs (AMD EPYC, Intel Xeon).", "r²SCAN+rVV10 elastic constants in VASP, 6 runs (96 to 104 atoms): 668 to 1,481 s each on 16 vCPUs (AMD EPYC).", "HSE06 levels in VASP, 4 runs (96 to 104 atoms): 176 to 365 s each on 16 vCPUs (AMD EPYC, Intel Xeon).", "r²SCAN optical spectrum in VASP, 4 runs (96 to 104 atoms): 462 to 840 s each on 16 vCPUs (AMD EPYC)."]}